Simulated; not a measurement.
{"film": "amorphous In–Ga–Zn oxide (In:Ga:Zn = 1:4:1)", "defect": "an oxygen vacancy", "series": "Oxygen vacancies in amorphous In–Ga–Zn oxide (In:Ga:Zn = 1:4:1), from site to site", "method": "Plane-wave PAW DFT in our DFT code, at the one k-point (¼, ¼, ¼) and at the film's own fixed lattice. r²SCAN found the structures, with the middle of a smooth cutoff at 330 eV in the searches and then at 540 eV. HSE06, DD-PBE0 and HISS are single points at those structures, at 510 eV. DD-PBE0 has 1/ε∞ = 0.294 of exact exchange, by the film's calculated ε∞, and HISS is a double range-separated hybrid. An even number of electrons was relaxed without spin, and then tested for a lower magnetic state in r²SCAN, but in the hybrids only at saddles with a narrow gap. \"HSE06, relaxed\" is no single point, but has each structure converged again in HSE06. At each charge DFT relaxed starting structures about the site, and for a full shell that stayed there a learned potential proposed more. The lowest form at the site was taken, which needn't be the lowest in the cell. Where hops were searched, it then settled, step by step, into any lower minimum that it reaches with its electrons kept, either over less than 0.2 eV or, if that minimum is no hop away, by a way no higher than its lowest hop. Values are for the settled form unless they say otherwise. A vacancy lies at that O site of the perfect film which is left over when all O are matched to those by the least movement, so it can move while trapped electrons stay on some of the same metals. An ionised one often settles at another site, and its main level then includes that move. Annealing, which wasn't done, would let an ionised one find lower sites and the glass close up further about it, and so raise its levels. A formation energy has the Fermi level at the conduction edge, counts O from ½O₂ and H from ½H₂ at rest, and has Kumagai and Oba's correction for a charge's images. A level (q/q′) is the Fermi level at which those charges tie. Levels are counted from the same method's conduction edge in the perfect cell, with its atoms at rest, so a negative one is in the gap and a positive one in the band. That edge is at Γ, from a 2×2×2 mesh. Electrons that spread over more than a quarter of the atoms are the band's, and give no value. Atoms' shares and charges, lengths and harmonic wavenumbers are r²SCAN's. A free energy adds the ideal gas and three modes for each atom that comes or goes, and no other change in the film's vibrations or edges. To see whether the glass itself had relaxed, each full shell's form was undone, with any missing O put back in the best of up to 25 holes. A form one hop away wasn't, and may include such a gain. It's the end of one of the lowest few hops, and others may end lower. In, Ga and Zn count as bonded to O within 2.65, 2.35 and 2.5 Å, and to H within 2.45, 2.2 and 2.25. A bond to O is broken or made if it passes that by 0.15 Å on both sides. Coordinates are in Å from the O, the vacant site, the H or the middle of two H.", "film's_making": "The film is modelled by 8 cubic, periodic and stoichiometric cells of 174 atoms, with no surface and no hydrogen of their own. A learned potential cooled each from a melt, at 10 K/ps from 1,900 to 700 K, at no pressure. r²SCAN relaxed the cells to zero pressure, though a cube keeps a shear stress of about 1 GPa, and aged them: it put a vacancy (neutral, and +2) or a proton at each O, or a hydride beside each metal atom, relaxed, undid that and relaxed again, and kept any form that was over 0.04 eV lower with no O–O or metal–metal bond. A wider search can still find lower ones. A sputtered or ALD film isn't made so, and its structure may differ.", "known_errors": "At 34 sites r²SCAN's search was repeated with twice the effort and another seed. Of their 60 forms, 49 kept their energy within 0.05 eV. Seven came out lower, by up to 0.4 eV (about 30% of r²SCAN's gap), and four higher, by up to 0.75. Forms in five compositions were relaxed again in cells eight times as large, in r²SCAN at the lower cutoff and with no new search. Some bare vacancies then gave their electrons to the band, and fell by 0.4 to 1.5 eV (30% of r²SCAN's gap or more), so the small cell can hold forms that a film wouldn't. They were all three neutral ones whose filled level lay within 0.3 eV of the conduction edge, three of 13 from there to 0.7, and seven of nine at +1 within 0.6, but none of 13 deeper forms. With electrons kept at the defect, 39 levels moved by 0.05 eV (root mean square; 4% of that gap), and 81 formation energies by 0.06, but 20 others, in which more than five atoms move over 0.5 Å, by 0.18 (15%). At the same structures, 16 r²SCAN levels differed in VASP by 0.04 eV, and 40 formation energies by 0.07 (root mean squares; 3 and 5% of the gap). From each method's conduction edge, 29 levels lay on average 0.57 eV higher in r²SCAN than in the RPA with G₀W₀'s edge, and 0.40 higher in HSE06 (19 and 14% of G₀W₀'s gap). DD-PBE0's and HISS's differed from the RPA's by 2 and 5% of it (root mean squares), though their gaps are 17% wider. Where the ionised vacancy barely stays at its site, how far it settles depends on the search. ", "lab_check": "We found no measured thermodynamic level or formation energy of this defect in an amorphous film, so those and their trends with composition are unchecked. In crystalline ZnO, each method makes the vacancy deep, with no stable +1 charge, as is observed. Its filled level's depth there was 32% (1.0 eV) less than its absorption peak's energy in HSE06, which misses our bar of 0.8 eV, and 9 to 11% less in DD-PBE0 and HISS. With no bar set, 53 neutral vacancies' filled levels in amorphous InGaZnO₄ were compared with the mean optical depths of states in two sorts of transistor, which were put down to vacancies only by comparison with DFT. On average HSE06's were 17 and 31% too shallow, DD-PBE0's 36 and 13% too deep, and HISS's within 15%. HSE06's gap of amorphous InGaZnO₄ is 21% under measured ones, and DD-PBE0's and HISS's are 8 to 9% over.", "cell": {"atoms": "In12 Ga48 Zn12 O102", "side_Å": 12.91, "film's_density_g/cm³": 5.53}, "site": "cell 1, site 95 (Ga3), an O that was chosen at random, apart from its cell's others", "that_O_in_the_perfect_film": {"its_metals_(and_how_many_O_each_has)": "Ga at 1.81 Å (4 O), Ga at 1.93 Å (6 O), Ga at 1.94 Å (5 O)", "Bader_charge_e": -1.32, "electron's_potential_energy_over_the_mean_at_O_eV": 0.1, "atoms_within_3.5_Å_xyz": "O 0.00 0.00 0.00; Ga -1.22 1.28 0.39; Ga 0.96 -0.39 -1.63; Ga 1.39 -0.29 1.33; O 2.38 -0.75 -0.15; O 1.69 1.72 1.22; O 0.07 -2.07 -1.75; Ga -0.56 -2.68 -0.12; O -0.96 1.51 2.25; O -2.87 0.67 -0.01; O 0.35 -1.05 2.80; O -1.91 -2.16 1.00; O 1.88 1.56 -1.86; O -0.15 0.44 -3.05; O -1.07 3.08 0.03; O 0.94 -3.11 0.91; Ga 2.16 2.59 -0.38"}, "cell's_gap_eV": {"r²SCAN": 2.08, "HSE06": 3.2, "DD-PBE0": 4.34, "HISS": 4.18, "HSE06, relaxed": 3.25}, "calculated_static_permittivity_in_the_correction": 11.9, "charges": [{"charge": "+2", "starting_structures": "29, of which 7 went to another place or bonding", "film's_change": {"furthest_move": "Ga by 2.35 Å", "move_over_0.5_Å": "1 Ga, 3 O and 1 Zn", "bonds_broken": "2 Ga–O and 1 Zn–O", "bonds_made": "4 Ga–O and 1 Zn–O"}, "atoms_within_3.5_Å_xyz": "O 0.85 1.27 1.05; Ga -1.02 1.61 0.61; Ga 1.39 -0.49 1.43; Ga 0.98 -0.70 -1.84; O 2.04 -0.83 -0.25; O -0.16 -2.09 -1.61; O -2.53 0.80 0.04; O -0.16 0.40 -2.82; Ga -0.65 -2.81 0.01; O -1.94 -2.10 1.07; O 0.34 -1.17 2.86; O -1.14 1.56 2.47; O 0.91 -3.08 0.97", "formation_energy_eV": {"r²SCAN": 4.74, "HSE06": 5.01, "DD-PBE0": 6.03, "HISS": 6.14, "HSE06, relaxed": 5.09}, "of_which_the_images'_correction_in_r²SCAN_eV": 0.4, "a_lower_form_one_hop_away": {"hop": "the vacancy moves", "barrier_in_r²SCAN_eV": 0.83, "formation_energy_eV": {"r²SCAN": 2.01, "HSE06": 2.17, "DD-PBE0": 3.16, "HISS": 3.08, "HSE06, relaxed": 2.24}}}, {"charge": "+1", "starting_structures": "5, of which 1 gave electrons to the conduction band", "trapped_electrons": {"of_the_highest_filled_level": "Ga with 3 O has 32% (and gains 0.53 e), Ga with 5 O has 6% (and gains 0.10 e)", "closest_of_those_metals": "Ga–Ga at 3.36 Å, against 3.41 in the perfect film"}, "film's_change": {"furthest_move": "Zn by 1.55 Å", "move_over_0.5_Å": "1 Zn", "bonds_broken": "2 Zn–O", "bonds_made": "2 Zn–O"}, "trapped_electrons'_Kohn–Sham_level_eV": {"r²SCAN": -0.93, "HSE06": -1.52, "DD-PBE0": -2.53, "HISS": -2.11, "HSE06, relaxed": -1.54}, "formation_energy_eV": {"r²SCAN": 4.61, "HSE06": 4.72, "DD-PBE0": 5.29, "HISS": 5.49, "HSE06, relaxed": 4.75}, "of_which_the_images'_correction_in_r²SCAN_eV": 0.1}, {"charge": "0", "starting_structures": "34", "trapped_electrons": {"of_the_highest_filled_level": "Ga with 3 O has 20% (and gains 0.68 e), Ga with 4 O has 17% (and gains 0.56 e)", "closest_of_those_metals": "Ga–Ga at 2.51 Å, against 3.41 in the perfect film"}, "film's_change": {"furthest_move": "Zn by 1.53 Å", "move_over_0.5_Å": "1 Zn, 1 O and 1 Ga", "bonds_broken": "2 Ga–O and 2 Zn–O", "bonds_made": "1 Ga–O and 2 Zn–O"}, "atoms_within_3.5_Å_xyz": "Ga 0.51 -0.07 -1.33; Ga -1.07 1.20 0.16; Ga 1.47 -0.17 1.52; O 1.97 -0.80 -0.08; O -0.06 -1.87 -1.59; O 1.67 1.75 1.18; O -0.94 1.59 2.08; Ga -0.59 -2.77 -0.07; O -2.80 0.58 -0.03; O 1.89 1.38 -1.80; O 0.28 -0.90 2.81; O -1.92 -2.20 1.05; O -0.12 0.41 -3.15; O -1.12 3.02 -0.20; Ga 2.18 2.60 -0.46", "trapped_electrons'_Kohn–Sham_level_eV": {"r²SCAN": -1.24, "HSE06": -1.96, "DD-PBE0": -2.98, "HISS": -2.6, "HSE06, relaxed": -2.0}, "formation_energy_eV": {"r²SCAN": 4.2, "HSE06": 4.05, "DD-PBE0": 4.17, "HISS": 4.49, "HSE06, relaxed": 4.04}, "a_lower_form_one_hop_away": {"hop": "the vacancy moves", "barrier_in_r²SCAN_eV": 0.99, "formation_energy_eV": {"r²SCAN": 3.71, "HSE06": 3.79, "DD-PBE0": 4.12, "HISS": 4.67}}}], "level_(+2/0)_from_the_conduction_edge_eV": {"r²SCAN": -0.27, "HSE06": -0.48, "DD-PBE0": -0.93, "HISS": -0.83, "HSE06, relaxed": -0.53}, "that_level_with_the_lower_forms_one_hop_away_eV": {"r²SCAN": 0.85, "HSE06": 0.81, "DD-PBE0": 0.48, "HISS": 0.79}, "stable_charge_at_the_conduction_edge,_before_any_hop": {"r²SCAN": "0", "HSE06": "0", "DD-PBE0": "0", "HISS": "0", "HSE06, relaxed": "0"}, "those_methods_agree_on_it": true, "levels_with_every_charge_at_the_chosen_site_eV": {"(+2/+1)": {"r²SCAN": -0.12, "HSE06": -0.29, "DD-PBE0": -0.73, "HISS": -0.66, "HSE06, relaxed": -0.34}, "(+1/0)": {"r²SCAN": -0.41, "HSE06": -0.66, "DD-PBE0": -1.13, "HISS": -1.0, "HSE06, relaxed": -0.71}}, "correlation_energy_U_there,_the_second_electron's_level_less_the_first's_eV": {"r²SCAN": -0.29, "HSE06": -0.37, "DD-PBE0": -0.39, "HISS": -0.35, "HSE06, relaxed": -0.37}, "repeats": [{"method": "r²SCAN in VASP 6.6.1, with its usual PAW potentials (In_d, Ga_d, Zn, O and H), at 600 eV and at the same k-point and structures. Where a filled level lies within 0.5 eV of the conduction edge, the lower of a singlet and a triplet is taken. A charged cell's PBEsol start warns of BRMIX, as it begins from neutral atoms. The gases, the alignment, the gap and the edge are VASP's own, the last two from a run at Γ alone.", "cell's_gap_eV": 2.06, "formation_energy_by_charge_eV": {"+2": 4.84, "0": 4.18}, "level_(+2/0)_from_the_conduction_edge_eV": -0.33}], "notes": ["At charge +2, the film doesn't go back once the defect is undone, but in r²SCAN stays 0.97 eV over where it began.", "In r²SCAN, HSE06, DD-PBE0 and HISS, the other charge is the stable one after that hop."], "note_on_the_runs": "A run of rough relaxations has up to four, with the time of all and the steps of the longest.", "run_times": ["rough r²SCAN relaxations of a search, in our DFT code, 31 runs (173 to 174 atoms): 104 to 2,432 s each on 4 vCPUs (AMD EPYC, Intel Xeon).", "relaxations with a learned potential, and not DFT, 2 runs (173 atoms): 5 to 6 s each on one shared H100.", "r²SCAN relaxation and single point, in our DFT code, 5 runs (173 to 174 atoms): 293 to 594 s each on 8 vCPUs (AMD EPYC, Intel Xeon).", "single points in HSE06, DD-PBE0, HISS, with the search for lower states, in our DFT code, 3 runs (173 atoms): 42 to 104 s each on one H100.", "HSE06 relaxation and single point, in our DFT code, 3 runs (173 atoms): 24 to 46 s each on one H100.", "the molecule O₂ in each method, in our DFT code (2 atoms): 68 s on one H200.", "r²SCAN force constants by finite differences, in our DFT code (174 atoms): 281 s on 8 vCPUs (Intel Xeon).", "rough r²SCAN relaxations of a search, in our DFT code (174 atoms): 8 s on one H200.", "r²SCAN relaxation and single point, in our DFT code (174 atoms): 13 s on one H100.", "single points in HSE06, DD-PBE0, HISS, with the search for lower states, in our DFT code (174 atoms): 50 s on one H200.", "HSE06 relaxation and single point, in our DFT code (174 atoms): 20 s on one H200.", "single points in r²SCAN, HSE06, DD-PBE0, HISS, with the search for lower states, in our DFT code (174 atoms): 117 s on one H200.", "single points in HSE06, with the search for lower states, in our DFT code (174 atoms): 35 s on one H200."]}